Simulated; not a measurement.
{"subject": "A step of wet etching: the Si–Si bond of Si(SiH₃)F₂–SiH₃, attacked in water by peracetic acid, as an oxidant, with 3 further water molecules", "context": "The cluster is a free molecule that stands for one site of silicon, with no lattice to hold it. The etchant is met in mixtures of HF, H₂O₂ and acetic acid. Clusters and etchants are crossed systematically, so this needn't be a workable etch, and one step's rate isn't a film's etch rate.", "cluster_smiles": "F[Si:1](F)([SiH3])[SiH3:2]", "etchant_smiles": "[OH:3][O:4]C(C)=O", "numbered_atoms": "1 is the centre, 2 leaves it, and 3 or an atom like it attacks, and parts from 4. Protons on N, O, S and halogens are free to move, so the names are of the starting forms.", "total_charge": 0, "method": {"search": "A learned potential (OrbMol-v2), with a correction for the solvent that we fitted to DFT, searched at random for the complexes, intermediates and saddles, with protons passing directly or by way of the other molecules. It kept only paths on which the named etchant breaks the named bond, though a water may bind the centre too, and which leave the cluster's other bonds whole. So an attack by another of the molecules, on another bond or on a capping group may be faster. Most of that search ran on a quicker network that we taught to copy the potential, which then refined the lowest. All structures are closed shells, so no path by way of radicals, or of the solid's own electrons and holes, was searched.", "structures_and_vibrations": "B3LYP-D4 in PySCF, in a C-PCM continuum of water with SMD's radii (but at least 2 Å for metals), then converged the lowest candidates, followed each saddle downhill to both its ends by relaxations in short steps, and gave the vibrations, by differences of its forces. Its basis is def2-SVP on H to F, and def2-TZVP on heavier atoms without the main groups' f functions, with diffuse functions on N, chalcogens and halogens. Every structure, vibration and energy here is from DFT or beyond. ", "energies": "Final energies are single points by PySCF, in the def2-TZVPD basis with density fitting, in SMD's continuum of water at 25 °C, with SMD18's radii for Br and I and at least 2 Å for each metal. Elements past Kr have def2's scalar-relativistic core potentials, and there is no other relativity, no spin–orbit coupling and no counterpoise correction. The second continuum is C-PCM, with 1.2 times the van der Waals radii (1.32 Å for H, and at least 2.4 Å for metals) and no surface tensions. The values in a vacuum are on the same structures. There most ions with two or more negative charges don't bind their last electrons, which only the basis holds in. CCSD(T) is a composite estimate of its basis limit in a vacuum, with ωB97M-V's solvation energy added: Hartree–Fock in quadruple zeta, MP2's correlation extrapolated from triple and quadruple zeta (both by PySCF), and Psi4's DLPNO-CCSD(T) less its local MP2 in triple zeta, with its normal cut-offs, but for a tight one on pairs and looser ones on triples. The bases are jun-cc-pV(n+d)Z for H, B to F and Al to Cl, cc-pwCVnZ for the d block, and aug-cc-pwCVnZ less its highest diffuse shell for the heavier p block, with core potentials from Cu on. The d block's outer cores and the heavier p block's d shells are correlated, and other cores are frozen. On 14 small reactions of ours, the local approximation was 0.014 eV (0.6% of their mean size) from canonical CCSD(T) on average, and at most 0.04 eV (3%), and bound every complex a little too weakly.", "charges_and_bond_orders": "Charges, Wiberg's bond orders (both in intrinsic atomic orbitals) and frontier levels are ωB97M-V's in SMD. Atoms are numbered by their lines in that point's own structure, and angles are in degrees.", "free_energies": "A free energy adds to each method's energy the zero-point and thermal terms of a rigid rotor and harmonic oscillator, with Grimme's free-rotor entropy for soft modes, at 1 mol/L. Each state is the lowest arrangement that was found for it, with no symmetry number or entropy of conformers, so values are for one bond. Changes of conformer and of hydrogen bonds, the moves of protons away from an intermediate's centre or within the reactants' and products' complexes, and a metal's uptake of water are all taken to be fast.", "barriers_and_rates": "The barrier is the largest rise in free energy along the path, from the separate reactants, their complex, or any intermediate that is reached before that rise's top. B3LYP-D4, with estimated thermal terms, judges which minima off the path are so reached. But where such a minimum seemed deep enough to raise the barrier, and its way in lay within about 30 kJ/mol of that top, ωB97M-V at 25 °C settles it for all methods. Every method's barrier is along the path that is lowest by ωB97M-V, which needn't be its own lowest. Rates are Eyring's, with no tunnelling or recrossing. The continuum is that of pure water at 25 °C at every temperature, which is a rough stand-in for a hot or concentrated bath, and its own entropy is counted in the energy. Bringing molecules together costs a gas's entropy here, so a barrier from the separate reactants probably grows too fast with temperature, by roughly 15 kJ/mol in 100 K, and these rates give no reliable activation energy."}, "known_errors": "These calculations missed their check against measurements, in every method. On 31 measured rates of molecules in water, ωB97M-V's barriers are 13 kJ/mol (17%) off on average, which is over a hundredfold in rate. It orders 49 of 53 clearly different pairs of molecules' rates rightly, but its differences are about as far off as the measured ones are large. Against 19 etch rates of Si, Ge and their compounds, each taken as one site's barrier, it's 27 kJ/mol (30%) off, and orders only 16 of 21 clear pairs rightly, so it doesn't predict selectivities. Its 22 activation energies are 30 kJ/mol (51%) too low on average. No molecule tested an oxidation, fluoride's attack on Si, or any bond of Si or Ge but Si–O, and nothing tested HfO₂, ZrO₂, a low-k film or any III–V compound but AlN. For Si–Si and Si–H bonds, ωB97M-V's barriers are 4 kJ/mol (5%) off on average against five etch rates of silicon, in baths with no oxidant. In our oxidations by peroxides, ωB97M-V is on average 14 kJ/mol (about 12% of the barrier) above CCSD(T) at 100 highest saddles whose O–O is over 1.7 Å, by up to 49, but on average level with it at 292 shorter ones. So a barrier with a long O–O is probably too high, and its choice between two mechanisms with unlike O–O lengths is unreliable. The products' complex is the lowest oxidised form that was found, which may lie further steps beyond the last saddle. In our own tests, three new searches in place of the one, with an earlier and less thorough way of following them up, moved 102 barriers by 4 kJ/mol (6%) on average, 13 of them by over 10, and by at most 26. Converging and vibrating the structures again in a triple-zeta basis on every atom moved 21 smaller cases' barriers by 1.2 kJ/mol (1.4%) on average, and by at most 4. The forces leave out the grid's response. Adding it, on a finer grid, moved 34 structures' free energies by 0.3 kJ/mol on average (0.4% of a typical barrier), and by at most 3.", "separate_reactants": {"about": "The zero of every level is the cluster alone at 1 mol/L, and the etchant together with its waters at 1 mol/L, each in the continuum.", "cluster": {"centre": "Si2", "centre's_charge": 1.17, "centre's_neighbours": [{"atoms": "Si2–Si5", "group": "SiH₃, which leaves", "length_ang": 2.356, "bond_order": 0.94, "charge": 0.35}, {"atoms": "Si2–F1", "group": "F", "length_ang": 1.63, "bond_order": 0.62, "charge": -0.58, "hydrogen_bonds_accepted": 0, "angle_from_the_leaving_atom": 108}, {"atoms": "Si2–F3", "group": "F", "length_ang": 1.63, "bond_order": 0.62, "charge": -0.58, "hydrogen_bonds_accepted": 0, "angle_from_the_leaving_atom": 108}, {"atoms": "Si2–Si4", "group": "SiH₃", "length_ang": 2.356, "bond_order": 0.94, "charge": 0.35, "angle_from_the_leaving_atom": 120}], "highest_filled_eV": -9.652, "lowest_empty_eV": 0.825}, "etchant_with_its_waters": {"molecules": "C₂H₄O₃ + 3 H₂O", "highest_filled_eV": -11.032}}, "mechanism": "oxidation in several steps", "lowest_path_found": [{"point": "the reactants' complex", "molecules": "Si₃H₆F₂ + C₂H₄O₃ + 3 H₂O", "free_energy_at_25_C_kJ_per_mol": {"ωB97M-V": 23.2, "PBE0-D3(BJ)": 28.1, "r²SCAN-D4": 24.0, "LC-ωPBE-D3(BJ)": 26.3, "CCSD(T)": 28.9, "ωB97M-V in C-PCM": 27.8}, "energy_without_thermal_terms_by_ωB97M-V_kJ_per_mol": -34.8, "centre": "Si2", "centre's_charge": 1.15, "centre's_neighbours": [{"atoms": "Si2–Si5", "group": "SiH₃, which leaves", "length_ang": 2.353, "bond_order": 0.94, "charge": 0.36}, {"atoms": "Si2–F1", "group": "F", "length_ang": 1.638, "bond_order": 0.6, "charge": -0.59, "hydrogen_bonds_accepted": 0, "angle_from_the_leaving_atom": 107}, {"atoms": "Si2–F3", "group": "F", "length_ang": 1.639, "bond_order": 0.6, "charge": -0.58, "hydrogen_bonds_accepted": 1, "angle_from_the_leaving_atom": 110}, {"atoms": "Si2–Si4", "group": "SiH₃", "length_ang": 2.358, "bond_order": 0.94, "charge": 0.35, "angle_from_the_leaving_atom": 122}]}, {"point": "saddle 1", "what": "Between the two ends of its descents, Si2–O6 forms and H20 moves from O6 to O12.", "unstable_mode_per_cm": "291i", "that_mode_mostly_changes": ["O6–H20", "O12–H20"], "free_energy_at_25_C_kJ_per_mol": {"ωB97M-V": 35.6, "PBE0-D3(BJ)": 36.2, "r²SCAN-D4": 28.0, "LC-ωPBE-D3(BJ)": 34.7, "CCSD(T)": 48.1, "ωB97M-V in C-PCM": 44.8}, "energy_without_thermal_terms_by_ωB97M-V_kJ_per_mol": -18.1, "centre": "Si2", "centre's_charge": 1.15, "centre's_neighbours": [{"atoms": "Si2–Si5", "group": "SiH₃, which leaves", "length_ang": 2.349, "bond_order": 0.93, "charge": 0.34}, {"atoms": "Si2–F1", "group": "F", "length_ang": 1.647, "bond_order": 0.59, "charge": -0.59, "hydrogen_bonds_accepted": 0, "angle_from_the_leaving_atom": 114}, {"atoms": "Si2–F3", "group": "F", "length_ang": 1.687, "bond_order": 0.53, "charge": -0.63, "hydrogen_bonds_accepted": 0, "angle_from_the_leaving_atom": 98}, {"atoms": "Si2–Si4", "group": "SiH₃", "length_ang": 2.355, "bond_order": 0.93, "charge": 0.34, "angle_from_the_leaving_atom": 126}, {"atoms": "Si2–O6", "group": "O(O)", "length_ang": 2.144, "bond_order": 0.26, "charge": -0.45, "hydrogen_bonds_accepted": 1, "angle_from_the_leaving_atom": 84}], "other_changing_bonds": [{"atoms": "O6–H20", "length_ang": 1.264, "bond_order": 0.36}, {"atoms": "O12–H20", "length_ang": 1.155, "bond_order": 0.47}]}, {"point": "intermediate 1", "what": "an adduct", "molecules": "Si₃C₂H₉O₃F₂⁻ + H₃O⁺ + 2 H₂O", "free_energy_at_25_C_kJ_per_mol": {"ωB97M-V": 28.5, "PBE0-D3(BJ)": 30.3, "r²SCAN-D4": 18.5, "LC-ωPBE-D3(BJ)": 32.5, "CCSD(T)": 37.2, "ωB97M-V in C-PCM": 45.1}, "energy_without_thermal_terms_by_ωB97M-V_kJ_per_mol": -29.2, "centre": "Si2", "centre's_charge": 1.16, "centre's_neighbours": [{"atoms": "Si2–Si5", "group": "SiH₃, which leaves", "length_ang": 2.365, "bond_order": 0.9, "charge": 0.32}, {"atoms": "Si2–F1", "group": "F", "length_ang": 1.723, "bond_order": 0.47, "charge": -0.65, "hydrogen_bonds_accepted": 0, "angle_from_the_leaving_atom": 90}, {"atoms": "Si2–F3", "group": "F", "length_ang": 1.673, "bond_order": 0.56, "charge": -0.58, "hydrogen_bonds_accepted": 1, "angle_from_the_leaving_atom": 120}, {"atoms": "Si2–Si4", "group": "SiH₃", "length_ang": 2.356, "bond_order": 0.92, "charge": 0.32, "angle_from_the_leaving_atom": 126}, {"atoms": "Si2–O6", "group": "O(O)", "length_ang": 1.878, "bond_order": 0.44, "charge": -0.5, "hydrogen_bonds_accepted": 1, "angle_from_the_leaving_atom": 85}], "imaginary_modes_counted_as_real_per_cm": ["8i"]}, {"point": "saddle 2", "what": "Between the two ends of its descents, Si5–O6 forms, Si2–Si5 breaks and O6–O7 breaks.", "unstable_mode_per_cm": "467i", "that_mode_mostly_changes": ["O6–O7", "Si5–O6"], "free_energy_at_25_C_kJ_per_mol": {"ωB97M-V": 58.2, "PBE0-D3(BJ)": 45.7, "r²SCAN-D4": 11.3, "LC-ωPBE-D3(BJ)": 74.0, "CCSD(T)": 60.0, "ωB97M-V in C-PCM": 72.2}, "energy_without_thermal_terms_by_ωB97M-V_kJ_per_mol": 4.1, "centre": "Si2", "centre's_charge": 1.27, "centre's_neighbours": [{"atoms": "Si2–Si5", "group": "SiH₃, which leaves", "length_ang": 2.441, "bond_order": 0.71, "charge": 0.34}, {"atoms": "Si2–F1", "group": "F", "length_ang": 1.709, "bond_order": 0.48, "charge": -0.63, "hydrogen_bonds_accepted": 0, "angle_from_the_leaving_atom": 86}, {"atoms": "Si2–F3", "group": "F", "length_ang": 1.655, "bond_order": 0.58, "charge": -0.6, "hydrogen_bonds_accepted": 0, "angle_from_the_leaving_atom": 125}, {"atoms": "Si2–Si4", "group": "SiH₃", "length_ang": 2.347, "bond_order": 0.91, "charge": 0.3, "angle_from_the_leaving_atom": 123}, {"atoms": "Si2–O6", "group": "O(O)", "length_ang": 1.75, "bond_order": 0.58, "charge": -0.55, "hydrogen_bonds_accepted": 1, "angle_from_the_leaving_atom": 74}], "other_changing_bonds": [{"atoms": "Si5–O6", "length_ang": 2.577, "bond_order": 0.16}, {"atoms": "O6–O7", "length_ang": 1.637, "bond_order": 0.72}]}, {"point": "the products' complex", "molecules": "Si₃H₆OF₂ + C₂H₄O₂ + 3 H₂O", "free_energy_at_25_C_kJ_per_mol": {"ωB97M-V": -535.2, "PBE0-D3(BJ)": -506.1, "r²SCAN-D4": -517.0, "LC-ωPBE-D3(BJ)": -525.6, "CCSD(T)": -537.8, "ωB97M-V in C-PCM": -529.6}, "energy_without_thermal_terms_by_ωB97M-V_kJ_per_mol": -595.8, "centre": "Si2", "centre's_charge": 1.62, "centre's_neighbours": [{"atoms": "Si2–Si5", "group": "SiH₃(O), which leaves", "length_ang": 3.197, "bond_order": 0, "charge": 1.03}, {"atoms": "Si2–F1", "group": "F", "length_ang": 1.622, "bond_order": 0.62, "charge": -0.59, "hydrogen_bonds_accepted": 0}, {"atoms": "Si2–F3", "group": "F", "length_ang": 1.613, "bond_order": 0.63, "charge": -0.58, "hydrogen_bonds_accepted": 0}, {"atoms": "Si2–Si4", "group": "SiH₃", "length_ang": 2.336, "bond_order": 0.92, "charge": 0.36}, {"atoms": "Si2–O6", "group": "O(Si)", "length_ang": 1.606, "bond_order": 0.78, "charge": -1.01, "hydrogen_bonds_accepted": 0}]}], "barrier": {"at_25_C_kJ_per_mol": {"ωB97M-V": 58.2, "PBE0-D3(BJ)": 45.7, "r²SCAN-D4": 28.0, "LC-ωPBE-D3(BJ)": 74.0, "CCSD(T)": 60.0, "ωB97M-V in C-PCM": 72.2}, "range_over_the_methods_kJ_per_mol": 46.0, "that_range_as_percent_of_ωB97M-V's_barrier": 79, "by_ωB97M-V_it_runs": "from the separate reactants to saddle 2", "its_parts_by_ωB97M-V_kJ_per_mol": {"energy_in_a_vacuum": 67.2, "the_continuum": -63.1, "zero_point_energy": 0.3, "thermal_enthalpy": -0.8, "minus_T_times_entropy": 54.6}, "the_same_rise_by_the_structures'_B3LYP-D4_kJ_per_mol": 43.1}, "rates": [{"celsius": 25, "barrier_by_ωB97M-V_kJ_per_mol": 58.2, "log10_of_the_rate_per_second_with_1_mol_per_L_of_etchant": {"ωB97M-V": 2.6, "PBE0-D3(BJ)": 4.8, "r²SCAN-D4": 7.9, "LC-ωPBE-D3(BJ)": -0.2, "CCSD(T)": 2.3, "ωB97M-V in C-PCM": 0.2}, "log10_of_the_dilute_rate_constant_from_the_separate_reactants_by_ωB97M-V_L_per_mol_s": 2.6}, {"celsius": 80, "barrier_by_ωB97M-V_kJ_per_mol": 68.9, "log10_of_the_rate_per_second_with_1_mol_per_L_of_etchant": {"ωB97M-V": 2.7, "PBE0-D3(BJ)": 4.5, "r²SCAN-D4": 7.1, "LC-ωPBE-D3(BJ)": 0.3, "CCSD(T)": 2.4, "ωB97M-V in C-PCM": 0.6}}], "net_reaction": {"about": "That bond's reaction with the neutral reagent, between separate molecules in the continuum with no explicit water, each at 1 mol/L but for water, which is pure. The path's own products may differ from these, as by taking up water. Against eight measured equilibria, ωB97M-V's net reactions are 28 kJ/mol (109%) too favourable for the four in which HF replaces a borate's OH, and 6 (47%) off on average for the rest.", "smiles": "CC(=O)OO + F[Si](F)([SiH3])[SiH3] >> CC(=O)O + F[Si](F)([SiH3])O[SiH3]", "free_energy_at_25_C_kJ_per_mol": {"ωB97M-V": -553.1, "PBE0-D3(BJ)": -524.6, "r²SCAN-D4": -532.9, "LC-ωPBE-D3(BJ)": -543.3, "CCSD(T)": -561.4, "ωB97M-V in C-PCM": -553.8}, "energy_without_thermal_terms_by_ωB97M-V_kJ_per_mol": -560.1}, "starts_in_the_search": 7578, "series": ["Si–SiH₃, with F or SiH₃ on the centre, in which what changes is the number of SiH₃ groups on the centre", "Si(SiH₃)–SiH₃, with H or F on the centre, in which what changes is the number of F groups on the centre", "Si(SiH₃)–SiH₃, with OH or F on the centre, in which what changes is the number of F groups on the centre", "MF₂ with two M′H₃ groups, one of which leaves, in which what changes is the elements M and M′", "Si(SiH₃)F₂–SiH₃ with each etchant"], "structures_ang": {"the separate cluster": ["F 0.910 0.989 1.767", "Si 0.670 0.075 0.439", "F 2.112 -0.649 0.212", "Si 0.292 1.518 -1.384", "Si -0.909 -1.588 0.980", "H 1.452 2.432 -1.536", "H -0.944 2.298 -1.127", "H 0.124 0.700 -2.611", "H -2.196 -0.929 1.316", "H -0.420 -2.374 2.141", "H -1.090 -2.474 -0.197"], "the reactants' complex": ["F -4.086 -1.009 0.634", "Si -2.554 -0.444 0.501", "F -2.133 -1.051 -0.962", "Si -1.316 -1.533 2.187", "Si -2.687 1.903 0.383", "O -0.030 0.460 -0.068", "O 0.935 1.057 0.792", "C 1.971 0.226 1.063", "C 2.898 0.853 2.057", "O 2.088 -0.876 0.570", "O 1.203 -0.837 -3.649", "O 0.584 -2.265 -1.395", "O 0.537 1.444 -2.366", "H -2.254 -2.012 3.235", "H -0.345 -0.596 2.798", "H -0.599 -2.693 1.603", "H -1.803 2.494 1.416", "H -4.085 2.342 0.638", "H -2.274 2.361 -0.966", "H 0.793 0.659 -2.922", "H 2.723 0.364 3.029", "H 3.934 0.653 1.751", "H 2.723 1.930 2.160", "H 2.150 -0.923 -3.839", "H 1.038 -1.427 -2.870", "H -0.358 -2.043 -1.315", "H 1.014 -1.724 -0.698", "H 0.189 0.870 -0.984", "H -0.256 1.816 -2.782"], "saddle 1": ["F 1.452 -0.301 -2.148", "Si 0.279 0.850 -2.048", "F 0.394 1.292 -3.672", "Si 0.956 2.911 -1.132", "Si -1.908 -0.005 -2.091", "O 0.289 0.070 -0.051", "O -0.407 0.935 0.846", "C -1.266 0.275 1.651", "C -2.021 1.234 2.517", "O -1.400 -0.933 1.642", "O 2.353 -3.007 0.614", "O 2.393 -0.478 1.005", "O -0.316 -3.079 0.192", "H 1.879 2.730 0.018", "H -0.227 3.684 -0.669", "H 1.649 3.725 -2.167", "H -1.843 -1.492 -2.056", "H -2.697 0.451 -0.919", "H -2.637 0.399 -3.323", "H 1.400 -0.176 0.499", "H -1.592 2.242 2.487", "H -3.060 1.269 2.150", "H -2.033 0.849 3.547", "H 2.552 -3.543 1.397", "H 1.375 -3.112 0.456", "H 3.129 -0.067 0.521", "H 2.468 -1.495 0.880", "H -0.517 -2.978 -0.751", "H -0.647 -2.252 0.607"], "intermediate 1": ["F -2.573 2.425 1.598", "Si -1.612 1.282 0.738", "F -0.416 1.411 1.902", "Si -3.124 -0.487 1.101", "Si -1.579 2.720 -1.140", "O -0.459 0.203 -0.278", "O -0.141 -1.015 0.452", "C 0.181 -2.044 -0.352", "C 0.421 -3.286 0.452", "O 0.264 -1.952 -1.562", "O 3.027 -0.996 -1.904", "O 1.935 1.049 -0.804", "O 2.390 1.390 1.691", "H -3.039 -1.548 0.062", "H -4.524 0.021 1.111", "H -2.885 -1.129 2.425", "H -0.731 2.285 -2.281", "H -2.975 2.859 -1.642", "H -1.121 4.073 -0.719", "H 0.969 0.747 -0.689", "H -0.373 -4.008 0.202", "H 1.385 -3.720 0.148", "H 0.413 -3.091 1.531", "H 3.406 -0.816 -2.780", "H 2.233 -1.537 -2.072", "H 2.438 0.264 -1.232", "H 2.257 1.197 0.159", "H 1.447 1.460 1.942", "H 2.787 2.241 1.937"], "saddle 2": ["F 3.129 -2.235 0.657", "Si 1.584 -1.506 0.589", "F 1.701 -1.032 2.171", "Si 0.375 -3.502 0.343", "Si 2.449 -0.244 -1.313", "O 0.371 -0.303 0.209", "O -0.944 -0.357 1.183", "C -1.120 0.758 1.855", "C -2.262 0.652 2.835", "O -0.440 1.774 1.732", "O 0.314 3.098 -0.506", "O -1.288 -0.228 -1.971", "O -1.077 2.233 -2.396", "H -1.097 -3.298 0.305", "H 0.770 -4.157 -0.936", "H 0.683 -4.460 1.442", "H 3.083 -1.247 -2.214", "H 3.526 0.625 -0.760", "H 1.562 0.602 -2.144", "H -1.193 1.195 -2.251", "H -2.852 -0.261 2.691", "H -2.899 1.542 2.732", "H -1.832 0.652 3.850", "H -0.464 2.602 -1.615", "H 0.135 2.539 0.292", "H -0.694 -0.357 -1.192", "H -2.177 -0.468 -1.665", "H 1.264 3.015 -0.683", "H -0.607 2.368 -3.238"], "the products' complex": ["F 1.883 -2.789 1.487", "Si 1.276 -1.517 0.685", "F -0.032 -2.155 -0.010", "Si 2.848 -0.753 -0.865", "Si 0.182 0.099 3.217", "O 0.812 -0.445 1.788", "O 0.240 0.815 -0.992", "C -0.028 1.733 -0.215", "C 0.909 2.873 0.049", "O -1.139 1.771 0.488", "O -0.811 -0.671 -3.062", "O -2.897 -1.822 -1.752", "O -2.773 -0.228 0.431", "H 4.052 -1.616 -0.738", "H 2.311 -0.877 -2.239", "H 3.221 0.644 -0.552", "H 0.504 1.536 3.338", "H 0.797 -0.659 4.331", "H -1.284 -0.108 3.213", "H -0.451 -0.143 -2.315", "H 0.360 3.796 0.280", "H 1.584 3.019 -0.804", "H 1.515 2.608 0.932", "H -2.163 -1.457 -2.310", "H -0.097 -1.283 -3.298", "H -3.705 -1.680 -2.268", "H -2.827 -0.824 -0.363", "H -2.559 -0.811 1.176", "H -1.726 0.944 0.367"]}, "run_times": ["search by a learned potential (OrbMol-v2) plus a model of solvation (29 atoms): 813 s on 32 vCPUs (AMD EPYC).", "convergence of saddles, with the descents to their ends, by B3LYP-D4 in C-PCM water, in PySCF, 2 runs (29 atoms): 836 to 1,036 s each on 16 vCPUs (AMD EPYC).", "relaxation of the lowest candidates by B3LYP-D4 in C-PCM water, in PySCF, 3 runs (29 atoms): 426 to 587 s each on 16 vCPUs (AMD EPYC, Intel Xeon).", "vibrations by B3LYP-D4 in C-PCM water, in PySCF, 5 runs (29 atoms): 661 to 890 s each on 32 vCPUs (AMD EPYC, Intel Xeon).", "search by a learned potential (OrbMol-v2) plus a model of solvation, 3 runs (11 to 18 atoms): 17 to 634 s each on 16 vCPUs (AMD EPYC, Intel Xeon).", "relaxation of the lowest candidates by B3LYP-D4 in C-PCM water, in PySCF, 5 runs (8 to 18 atoms): 30 to 246 s each on 4 vCPUs (AMD EPYC).", "vibrations by B3LYP-D4 in C-PCM water, in PySCF, 4 runs (8 to 12 atoms): 50 to 282 s each on 4 vCPUs (AMD EPYC).", "vibrations by B3LYP-D4 in C-PCM water, in PySCF (18 atoms): 214 s on 16 vCPUs (AMD EPYC).", "search by a learned potential (OrbMol-v2) plus a model of solvation, 2 runs (8 to 9 atoms): 22 to 279 s each on 4 vCPUs (AMD EPYC).", "def2-TZVPD single points in PySCF, in four functionals in SMD water, and in ωB97M-V also in C-PCM and a vacuum, 5 runs (29 atoms): 668 to 749 s each on 8 vCPUs (AMD EPYC, Intel Xeon).", "def2-TZVPD single points in PySCF, in four functionals in SMD water, and in ωB97M-V also in C-PCM and a vacuum, 5 runs (8 to 18 atoms): 44 to 325 s each on 4 vCPUs (AMD EPYC)."]}